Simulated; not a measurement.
{"formula": "AsPO4", "space_group": "P2_1/m", "property": "refractive index and optical absorption", "method": {"name": "r²SCAN+rVV10 by independent particles, moved to HSE06's gap, without excitons, local fields, phonons or spin–orbit coupling", "program": "dft", "known_error": "In our tests on 54 crystals with direct gaps over 1.2 eV, it missed the refractive index measured below the gap by 3% on average, while Abbe numbers were about a quarter too high, and absorption near the edge was often only half the measured."}, "notes": ["Local fields would lower the index and the absorption most for light polarised perpendicular to its layers. In our tests on four layered semiconductors, that index less the one within the layers was 0.2 to 0.6 too high, so a large birefringence may be half the real one, and a small one many times too small or of the wrong sign.", "The onsets share the error of HSE06's gap. In our tests on 19 crystals other than halides to which it gave over 6 eV, HSE06 missed the measured gap, mostly an edge of absorption, by 0.65 eV on average, and was usually too narrow.", "Coordinates of k are in the reciprocal axes of the conventional cell.", "The remaining notes are on the crystal's structure and ground state.", "The gap in r²SCAN+rVV10 is typically 20 to 30% too narrow, by our tests."], "values": {"refractive_index_at_long_wavelengths": 1.81, "electronic_permittivity": 3.29, "refractive_index_at_589_nm": 1.84, "refractive_index_at_589_nm_by_polarisation": {"at 33° from c": 1.75, "at 35° from a": 1.84, "along b": 1.93}, "birefringence_at_long_wavelengths": 0.162, "birefringence_at_589_nm": 0.176, "abbe_number": 44, "onset_of_direct_absorption_at_1_per_μm_eV": 6.28, "onset_above_band_gap_eV": 0.15, "onset_of_direct_absorption_at_10_per_μm_eV": 6.53, "direct_absorption_at_589_nm_per_μm": 0, "efficiency_of_an_ideal_solar_cell_0.5_μm_thick_by_direct_absorption_percent": 0.0}, "structure": {"cell": {"a": 4.553, "b": 6.55, "c": 5.065, "beta": 92.39}, "sites": [["As", "2e", 0.2092, 0.25, 0.2105], ["P", "2e", 0.717, 0.25, 0.6139], ["O", "2e", 0.3774, 0.25, 0.5465], ["O", "2e", 0.8421, 0.25, 0.3291], ["O", "4f", 0.1958, 0.5627, 0.2279]], "relaxed_in": "r²SCAN+rVV10", "starting_structure": "a calculated one from the Open Quantum Materials Database"}, "ground_state": {"method": "r²SCAN+rVV10", "program": "dft", "energy_above_hull_meV_per_atom": 23, "magnetic_order": "none"}, "notes_on_the_results": {"notes": ["Every transition is moved up by 0.99 eV, which makes the least direct gap 6.28 eV, as in HSE06. The band gap in HSE06 is 6.14 eV, and without phonons nothing is absorbed between the two.", "The transition across r²SCAN+rVV10's least direct gap, at a point near k = (0, 0.33, 0.5), is allowed: its Kane energy 2|p|²/m is 1.73 eV, as a mean over polarisations.", "Some polarisation reaches 1 per μm at 6.28 eV, and at 6.54 eV all of them do, a spread of 0.26 eV. The first polarisation lies at 33° from c and the last at 44° from a, 77° apart.", "Up to 13 eV, the mean ε₂, smoothed by 0.1 eV, has peaks of 5.0 at 7.6 eV and 4.6 at 8.6 eV.", "The remaining notes are on the crystal's structure and ground state.", "The crystal lies 23 meV per atom above another structure of this formula, a measured one (COD 9009805) in space group Pnma."]}, "run_times": {"this_property": ["HSE06 single point with band energies (12 atoms, 45 k-points, bands at 14 k-points): 19 s on 16 vCPUs (AMD EPYC).", "r²SCAN+rVV10 single point with independent-particle optics, 2 runs (12 atoms, 108 k-points): 19 s (1 k-point for the optics, 23 empty bands) and 4.1 min (35 empty bands, k·p interpolation between the k-points) on 4 vCPUs (AMD EPYC).", "Together these used 23 vCPU-minutes."]}}